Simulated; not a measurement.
{"formula": "NiIn2SnO6", "space_group": "R3", "property": "band gap and magnetic moments under pressure", "method": {"name": "r²SCAN+U (U = 2.4 eV on Ni), from cells of slightly less and more volume with the shape and atoms relaxed, at 0 K", "program": "dft", "known_error": "In our tests of r²SCAN on nine mostly stiff crystals without moments, the gap's dE/d ln V was on average 1.0 eV from the measured one and its dE/dP 7 meV per GPa, though a soft crystal's error per GPa can be many times that, and those tests say nothing of a magnet's slopes."}, "notes": ["The slopes leave out spin–orbit coupling, which can change them.", "The remaining notes are on the crystal's structure and ground state.", "In our tests on oxides of divalent Mn or Ni, the gap in r²SCAN with a U was mostly too narrow, by up to 1.8 eV.", "r²SCAN+U can choose the wrong magnetic order, or give one to a crystal that really has none."], "values": {"gap_slope_with_pressure_meV_per_GPa": 16.4, "gap_slope_with_log_volume_eV": -2.84, "least_direct_gap_slope_with_log_volume_eV": -2.79, "log_moment_slope_with_log_volume": 0.0, "hydrostatic_bulk_modulus_GPa": 173}, "structure": {"cell": {"a": 5.378, "c": 14.243}, "sites": [["Ni", "3a", 0, 0, 0], ["In", "3a", 0, 0, 0.2129], ["In", "3a", 0, 0, 0.7122], ["Sn", "3a", 0, 0, 0.5009], ["O", "9b", 0.0183, 0.7137, 0.5996], ["O", "9b", 0.0218, 0.3111, 0.1007]], "relaxed_in": "r²SCAN+U (U = 2.4 eV on Ni)", "starting_structure": "a calculated one from the Alexandria database"}, "ground_state": {"method": "r²SCAN+U", "program": "dft", "energy_above_hull_meV_per_atom": 39, "band_gap_eV": 1.91, "band_gap_with_spin_orbit_eV": 1.9, "magnetic_order": "antiferromagnetic"}, "notes_on_the_results": {"notes": ["With 2% less and more volume (steps of 0.02 in ln V), and the shape and atoms relaxed, in the same magnetic order, the pressure changes by +3.61 and −3.32 GPa, which is a bulk modulus of 173 GPa. Each 1% of volume changes a by 0.26% and c by 0.48%.", "The r²SCAN+U gap changes by +53 meV when squeezed and by −60 meV when stretched, so dE/d ln V is −2.84 eV and dE/dP is 16.4 meV per GPa.", "The least direct gap changes by +52 meV when squeezed and by −60 meV when stretched, so its dE/d ln V is −2.79 eV and its dE/dP is 16.1 meV per GPa.", "The integral of the spin density's size, which is 0.20 μB per atom, changes by 0.00% when squeezed and by 0.00% when stretched, so d ln m/d ln V is 0.00."]}, "run_times": {"this_property": ["r²SCAN+U relaxation in a fixed cell, 5 runs (20 atoms, 196 k-points, spin-polarised): from 23 s (1 step) to 38 s (5 steps) on 16 vCPUs (AMD EPYC), summing to 2.7 min.", "r²SCAN+U single point with band energies, 3 runs (20 atoms, 196 k-points, spin-polarised): from 22 s (bands at 28 k-points) to 27 s (bands at 44 k-points) on 16 vCPUs (AMD EPYC), summing to 71 s.", "Together these used 63 vCPU-minutes."]}}